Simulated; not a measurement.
{"formula": "CaIr2O6", "space_group": "Pnma", "property": "altermagnetism and spin splitting", "method": {"name": "r²SCAN", "program": "our DFT code", "known_error": "Its classing of a given order agreed with a second analysis for all 137 antiferromagnets in our tests, so it is as sure as the calculated order and structure."}, "notes": ["These values belong to the calculated collinear order, which may well not be the real one, and another order would have others.", "In the calculated order, spins are opposed in all of the Ir–Ir pairs at 3.09 Å and in none at 3.59 Å. The real crystal's pattern can be another.", "The values leave out spin–orbit coupling.", "The remaining notes are on the crystal's structure and ground state.", "Without a U, r²SCAN can turn an insulating oxide or halide with moments into a metal.", "The magnetic orders were compared without spin–orbit coupling, which is strong on Ir, and can change which is lowest.", "r²SCAN can give a metal moments that are too large, or that the real one lacks, and can choose the wrong order."], "caution": "The crystal's structure or ground state is in some doubt; see the notes after the results.", "values": {"is_altermagnet": false, "largest_spin_moment_within_a_sphere_μB": 0.58, "best_other_order_less_best_altermagnet_meV_per_magnetic_atom": -6.6}, "structure": {"cell": {"a": 10.926, "b": 7.276, "c": 5.285}, "sites": [["Ca", "4c", 0.0454, 0.25, 0.0398], ["Ir", "8d", 0.1386, 0.5013, 0.5593], ["O", "4c", 0.1461, 0.25, 0.4345], ["O", "4c", 0.3738, 0.25, 0.1861], ["O", "8d", 0.0237, 0.5428, 0.2731], ["O", "8d", 0.2143, 0.0653, 0.8777]], "relaxed_in": "r²SCAN", "starting_structure": "a guess, made by putting other elements into another crystal's structure, and relaxing or resizing it with learned potentials"}, "ground_state": {"method": "r²SCAN", "program": "our DFT code", "energy_above_hull_meV_per_atom": 4, "magnetic_order": "antiferromagnetic"}, "notes_on_the_results": {"notes": ["It isn't an altermagnet, since an inversion takes one spin's atoms to the other's, which makes the two spins' bands the same at every k-point. Of the orders that were searched, the best altermagnet lies 6.6 meV per Ir higher.", "The remaining notes are on the crystal's structure and ground state.", "An estimate puts this formula's other structure higher. It rests on a stored DFT result in VASP's r²SCAN, shifted by a fit to the scale of our DFT code's r²SCAN. Only the shift depends on a structure that a learned potential relaxed.", "Spin–orbit coupling takes the ground state's density of states at the Fermi level from 0.28 to 0.50 per eV per atom.", "By the formula's charges, its Ir has four 5d electrons, and in an octahedron spin–orbit coupling usually leaves such an ion with no moment (J = 0). So the real crystal may well have no moments on Ir, and no order of them. In our tests K₂OsBr₆ and Ba₂YIrO₆ kept their moments even with the coupling, though both are really non-magnetic (Warzanowski et al., doi:10.1103/PhysRevB.108.125120, 2023; and Hammerath et al., arXiv:1707.06027, 2017).", "Spin–orbit coupling takes the ground state's largest spin moment from 0.58 to 0.34 μB."]}}